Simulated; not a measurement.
{"series": "Guests making the same hops into vacancies of amorphous Cu₅₀Ta₅₀, in which only the guest changes", "guest": "Pd", "host": "amorphous Cu₅₀Ta₅₀", "what": "One Pd atom on a site of Cu or Ta, hopping into a vacancy of that site's element beside it. A real glass needn't diffuse by vacancies, which can close up, above all when it's warm.", "method": "Plane-wave PAW DFT in our DFT code, in neutral cells at the host's own lattice, with a Gaussian smearing of 0.1 eV and no vibrational terms. r²SCAN relaxed the atoms to about 0.025 eV/Å, and ran climbing-image elastic bands to 0.06, at the one k-point (¼, ¼, ¼) and without the program's default test that a top has only one unstable direction. Its energies are single points with a search for lower electronic states, on a shifted 2×2×2 mesh, with a smooth cutoff centred on 510 eV, and are extrapolated to no smearing. PBEsol and RPBE have the same structures, scaled to the host's volume in that functional, with no relaxation or search of their own, so a very low barrier can come out negative. They start from r²SCAN's state, or for a foreign guest from V to Ni afresh, with a moment on it.", "search": "The learned potential PET-MAD-S 1.6 tried 24 random vacancies, each with up to three of its nearest like atoms. 12 stayed open at both ends of a hop with a barrier, and each took its easiest such hop. r²SCAN ran 10 of them for the host's own atom, and these are among those that it confirmed. So they aren't a fair sample of all its sites, and probably favour that atom over a guest. A guest starts from that atom's band. The potential also relaxed three bowed paths for it, and r²SCAN ran the lowest that went another way, if that was about as low. Other neighbours' hops, and the vacancy's way back round the guest, weren't tried.", "definitions": "The substitution energy is that of exchanging a host atom for the guest, with both elements as reservoirs. It and the binding count from any lower state to which the host relaxed once its atom was put back (host_settled_by_eV). A vacancy's formation energy is against its own element too. The binding is positive where the guest makes the vacancy cheaper to form. The barrier is the path's top over its start. The activation over the host's own atom is the guest's barrier, less that atom's on the same hop and less the binding. An element's reference is its crystal, relaxed in each functional: face-centred cubic Pd (μB an atom: 0.4 in r²SCAN, 0.2 in PBEsol, 0.4 in RPBE, though the real metal is no magnet); face-centred cubic Cu; body-centred cubic Ta. A rate is (kT/h) exp(−barrier/kT), with that prefactor assumed, for a guest that is already at the start. It ignores the hop back, and so is no rate of diffusion. Neighbours lie within 0.45 Å of the sum of the two covalent radii. Charges and volumes are Bader's, and are null where the program warned of unstable basins at or beside the guest, and for Be, whose charges proved erratic. Moments are Hirshfeld's, and in a host that is otherwise no magnet a small one on the cell alone may be an artefact. atoms_near lists those within 3.6 Å of the guest, by their x, y and z from it in Å. band is at the one k-point, and gives each image's distance of the guest from its start in Å, and its energy in eV. Of the other bands, an unfinished one was usually stopped as too high, so its top is no saddle, and one to no well ends under 0.05 eV below its top. band's_warnings are the program's own codes. estimated_change_at_a_relaxed_volume_eV comes from the pressures and the bulk modulus, and isn't included in any value.", "lab_check": "This missed its check. In 14 cases in glasses of metals alone, changes between guests in the main method's mean activation over the host's own atom were set against those in measured activation energies of diffusion (Hahn et al., 1987; Dörner and Mehrer, 1991; Sharma et al., 1994; Faupel et al., 2003). They were off by a mean of 0.28 eV, or 99% of their measured size, and 3 of the 6 over 0.3 eV had the right sign. No barrier, binding, substitution energy or vacancy's energy was checked by itself.", "known_errors": "Sites differ, and one guest's barriers in one host scatter by a median 60% of their mean. A missed path leaves a barrier too high. Twice as many bowed paths from another seed moved 48 barriers by a mean of 0.000 eV (0.0% of their mean size). Going from the one k-point to the mesh moved 1309 barriers of voids and vacancies by a mean of 0.05 eV (5% of their mean size), and a 3×3×3 mesh then moved 16 voids' barriers by a mean of 0.02 eV (1% of their mean size). VASP's r²SCAN, on the same structures, differed from 23 barriers by a mean of 0.005 eV (0.5% of their mean size). The test of a top's order left 13 voids' barriers unchanged, 12 of them in metallic glasses. Three more, in trial cells of nitrides, gave no comparison, as the repeat found a lower start. No larger cell was tried.", "the_host": {"cells": "3 periodic cells with no surface, chosen from four or five for a low energy and no strong Bragg peak, though so small a cell can be partly ordered or demixed. Learned potentials quenched them from the melt (NEP89, under 1 GPa, at about 2 K/ps; PET-MAD-S 1.6 at about 50 K/ps). The learned PET-MAD-S 1.6 annealed each briefly and kept whichever of 550 or more local disturbances, swaps of unlike atoms among them, lowered it, and r²SCAN relaxed it to about zero stress. Such a glass can still settle further, and a deposited film can be more porous, less pure or crystalline.", "atoms_in_a_cell": {"Cu": 50, "Ta": 50}, "in_r²SCAN_without_spin": {"density_g_cm3": 13.54, "one_cell's_rough_bulk_modulus_GPa": 190, "states_at_the_Fermi_level_per_eV_and_atom": 0.66}}, "over_the_hops": {"on_Cu_sites": {"substitution_energy_eV": {"count": 2, "mean": {"r²SCAN": -0.58, "PBEsol": -0.64, "RPBE": -0.6}, "r²SCAN's_range": [-0.69, -0.46], "r²SCAN's_standard_error": 0.12, "methods'_agreement_beyond_0.05_eV": {"on_each_member's_sign": {"agree": 2, "disagree": 0}, "on_each_pair's_order": {"agree": 1, "disagree": 0}}}, "binding_to_the_vacancy_eV": {"count": 2, "mean": {"r²SCAN": 0.04, "PBEsol": 0.02, "RPBE": 0.04}, "r²SCAN's_range": [-0.06, 0.15], "r²SCAN's_standard_error": 0.1, "methods'_agreement_beyond_0.05_eV": {"on_each_member's_sign": {"agree": 1, "disagree": 0, "too_close_to_tell": 1}, "on_each_pair's_order": {"agree": 1, "disagree": 0}}}, "barrier_eV": {"count": 2, "mean": {"r²SCAN": 0.7, "PBEsol": 0.65, "RPBE": 0.54}, "r²SCAN's_range": [0.42, 0.97], "r²SCAN's_standard_error": 0.27, "methods'_agreement_beyond_0.05_eV": {"on_each_member's_sign": {"agree": 2, "disagree": 0}, "on_each_pair's_order": {"agree": 1, "disagree": 0}}}, "activation_over_the_host's_own_atom_eV": {"count": 2, "mean": {"r²SCAN": -0.12, "PBEsol": -0.1, "RPBE": -0.09}, "r²SCAN's_range": [-0.13, -0.11], "r²SCAN's_standard_error": 0.01, "methods'_agreement_beyond_0.05_eV": {"on_each_member's_sign": {"agree": 2, "disagree": 0}, "on_each_pair's_order": {"agree": 0, "disagree": 0, "too_close_to_tell": 1}}}}, "on_Ta_sites": {"substitution_energy_eV": {"count": 2, "mean": {"r²SCAN": -0.35, "PBEsol": -0.45, "RPBE": -0.4}, "r²SCAN's_range": [-0.6, -0.1], "r²SCAN's_standard_error": 0.25, "methods'_agreement_beyond_0.05_eV": {"on_each_member's_sign": {"agree": 2, "disagree": 0}, "on_each_pair's_order": {"agree": 1, "disagree": 0}}}, "binding_to_the_vacancy_eV": {"count": 2, "mean": {"r²SCAN": -0.12, "PBEsol": -0.16, "RPBE": -0.08}, "r²SCAN's_range": [-0.32, 0.07], "r²SCAN's_standard_error": 0.19, "methods'_agreement_beyond_0.05_eV": {"on_each_member's_sign": {"agree": 1, "disagree": 0, "too_close_to_tell": 1}, "on_each_pair's_order": {"agree": 1, "disagree": 0}}}, "barrier_eV": {"count": 2, "mean": {"r²SCAN": 0.66, "PBEsol": 0.63, "RPBE": 0.6}, "r²SCAN's_range": [0.35, 0.98], "r²SCAN's_standard_error": 0.31, "methods'_agreement_beyond_0.05_eV": {"on_each_member's_sign": {"agree": 2, "disagree": 0}, "on_each_pair's_order": {"agree": 1, "disagree": 0}}}, "activation_over_the_host's_own_atom_eV": {"count": 2, "mean": {"r²SCAN": 0.36, "PBEsol": 0.41, "RPBE": 0.27}, "r²SCAN's_range": [0.28, 0.45], "r²SCAN's_standard_error": 0.08, "methods'_agreement_beyond_0.05_eV": {"on_each_member's_sign": {"agree": 2, "disagree": 0}, "on_each_pair's_order": {"agree": 1, "disagree": 0}}}}}, "hops": [{"hop": 1, "cell": 1, "between_sites_of": "Cu", "barrier_eV": {"r²SCAN": 0.42, "PBEsol": 0.35, "RPBE": 0.25}, "end_over_start_eV": {"r²SCAN": -0.07, "PBEsol": -0.13, "RPBE": -0.22}, "substitution_energy_eV": {"r²SCAN": -0.69, "PBEsol": -0.77, "RPBE": -0.71}, "binding_to_the_vacancy_eV": {"r²SCAN": 0.15, "PBEsol": 0.1, "RPBE": 0.12}, "activation_over_the_host's_own_atom_eV": {"r²SCAN": -0.13, "PBEsol": -0.11, "RPBE": -0.09}, "barrier_of_the_host's_own_atom_eV": {"r²SCAN": 0.41, "PBEsol": 0.36, "RPBE": 0.22}, "vacancy's_formation_energy_with_no_guest_eV": {"r²SCAN": 1.81, "PBEsol": 1.83, "RPBE": 1.63}, "log10_of_the_hop's_rate_per_s": {"100 °C": {"r²SCAN": 7.2, "PBEsol": 8.1, "RPBE": 9.5, "spread": 2.3}, "400 °C": {"r²SCAN": 10.0, "PBEsol": 10.5, "RPBE": 11.3, "spread": 1.3}}, "in_r²SCAN": {"with_no_vacancy": {"distance_from_the_site_Å": 0.0, "neighbours": {"Cu": {"count": 5, "shortest_Å": 2.55, "mean_Å": 2.64}, "Ta": {"count": 8, "shortest_Å": 2.67, "mean_Å": 2.94}}, "charge_e": null, "moment_μB": 0.0}, "at_the_start": {"neighbours": {"Cu": {"count": 4, "shortest_Å": 2.55, "mean_Å": 2.72}, "Ta": {"count": 8, "shortest_Å": 2.64, "mean_Å": 2.9}}, "charge_e": null, "moment_μB": 0.0, "atoms_near": "Cu -1.39 1.06 -1.86; Ta 1.39 -1.96 -1.09; Cu -1.49 2.17 0.25; Cu 0.74 0.34 -2.52; Ta -0.95 0.55 2.49; Ta 2.30 0.61 1.46; Ta 0.95 2.49 -0.94; Ta -2.82 -0.21 0.63; Ta -1.58 -1.81 -1.81; Cu 0.53 2.50 1.61; Ta 1.04 -1.90 2.12; Ta 3.09 0.33 -1.10"}, "at_the_top": {"neighbours": {"Cu": {"count": 3, "shortest_Å": 2.66, "mean_Å": 2.91}, "Ta": {"count": 8, "shortest_Å": 2.65, "mean_Å": 2.92}}, "charge_e": -1.06, "volume_Å³": 20.0, "moment_μB": 0.0, "atoms_near": "Ta 1.97 -1.18 -1.33; Cu -1.05 1.50 -1.92; Ta -2.61 0.56 0.52; Ta -1.26 -1.23 -2.12; Ta 1.53 -1.18 1.98; Ta -0.63 1.41 2.31; Cu -1.08 2.80 0.05; Cu 1.11 1.01 -2.70; Ta 2.56 1.35 1.13; Ta 0.29 -3.15 -0.22; Ta -2.50 -2.31 0.12; Ta 1.26 3.13 -1.17"}, "moving_most_across_the_top": "the guest", "at_the_end": {"neighbours": {"Cu": {"count": 1, "shortest_Å": 2.94, "mean_Å": 2.94}, "Ta": {"count": 9, "shortest_Å": 2.64, "mean_Å": 2.85}}, "charge_e": -1.36, "volume_Å³": 20.5, "moment_μB": 0.0}, "jump_Å": 1.8, "neighbours_left_behind": 6, "other_atoms_that_moved_over_1_Å": [], "band": [[0.0, 0.0], [0.0, 0.05], [0.2, 0.18], [0.8, 0.39], [1.1, 0.33], [1.6, 0.06], [1.8, -0.01]], "moved_with_spin": false, "rise_in_the_cell's_pressure_from_start_to_top_GPa": -0.01, "estimated_change_at_a_relaxed_volume_eV": {"barrier": 0.0}}}, {"hop": 2, "cell": 1, "between_sites_of": "Ta", "barrier_eV": {"r²SCAN": 0.98, "PBEsol": 0.94, "RPBE": 0.85}, "end_over_start_eV": {"r²SCAN": 0.44, "PBEsol": 0.4, "RPBE": 0.37}, "substitution_energy_eV": {"r²SCAN": -0.1, "PBEsol": -0.22, "RPBE": -0.19}, "binding_to_the_vacancy_eV": {"r²SCAN": 0.07, "PBEsol": -0.02, "RPBE": 0.04}, "activation_over_the_host's_own_atom_eV": {"r²SCAN": 0.28, "PBEsol": 0.37, "RPBE": 0.2}, "barrier_of_the_host's_own_atom_eV": {"r²SCAN": 0.62, "PBEsol": 0.58, "RPBE": 0.61}, "vacancy's_formation_energy_with_no_guest_eV": {"r²SCAN": 2.24, "PBEsol": 2.27, "RPBE": 2.0}, "log10_of_the_hop's_rate_per_s": {"100 °C": {"r²SCAN": -0.3, "PBEsol": 0.2, "RPBE": 1.5, "spread": 1.8}, "400 °C": {"r²SCAN": 5.8, "PBEsol": 6.1, "RPBE": 6.8, "spread": 1.0}}, "in_r²SCAN": {"with_no_vacancy": {"distance_from_the_site_Å": 0.2, "neighbours": {"Cu": {"count": 4, "shortest_Å": 2.63, "mean_Å": 2.74}, "Ta": {"count": 10, "shortest_Å": 2.57, "mean_Å": 3.03}}, "charge_e": -0.98, "volume_Å³": 18.5, "moment_μB": 0.0}, "at_the_start": {"neighbours": {"Cu": {"count": 4, "shortest_Å": 2.66, "mean_Å": 2.7}, "Ta": {"count": 9, "shortest_Å": 2.62, "mean_Å": 3.09}}, "charge_e": -0.78, "volume_Å³": 19.9, "moment_μB": 0.0, "atoms_near": "Ta 1.38 2.22 0.18; Cu 0.95 -2.06 1.40; Cu -0.07 -0.81 -2.58; Cu -0.95 -0.80 2.40; Cu 0.02 1.55 -2.25; Ta -2.83 0.41 0.77; Ta -2.36 0.32 -1.79; Ta 1.87 -2.18 -1.06; Ta -1.34 2.79 -0.15; Ta -0.70 1.92 2.36; Ta 1.55 0.17 2.74; Ta 2.55 0.58 -2.13; Ta 3.43 0.02 0.60"}, "at_the_top": {"neighbours": {"Cu": {"count": 3, "shortest_Å": 2.56, "mean_Å": 2.59}, "Ta": {"count": 6, "shortest_Å": 2.76, "mean_Å": 3.1}}, "charge_e": -0.55, "volume_Å³": 20.0, "moment_μB": 0.0, "atoms_near": "Cu 0.56 0.06 -2.50; Cu -0.26 0.10 2.59; Cu 1.70 -1.13 1.62; Ta -2.21 1.35 0.94; Ta -1.79 1.30 -1.67; Ta 2.56 -1.20 -0.85; Ta 0.44 -3.15 0.11; Cu 0.69 2.36 -2.03; Cu -0.44 -2.31 2.39; Ta 1.98 2.77 0.36; Cu -2.49 -0.89 2.26; Ta -3.26 -0.99 -0.74"}, "moving_most_across_the_top": "the guest", "at_the_end": {"neighbours": {"Cu": {"count": 7, "shortest_Å": 2.64, "mean_Å": 2.81}, "Ta": {"count": 6, "shortest_Å": 2.7, "mean_Å": 3.0}}, "charge_e": -0.65, "volume_Å³": 19.1, "moment_μB": 0.0}, "jump_Å": 2.23, "neighbours_left_behind": 7, "other_atoms_that_moved_over_1_Å": [], "band": [[0.0, 0.0], [0.2, 0.11], [0.6, 0.57], [1.1, 0.95], [1.5, 0.78], [1.9, 0.53], [2.2, 0.46]], "moved_with_spin": false, "rise_in_the_cell's_pressure_from_start_to_top_GPa": -0.02, "estimated_change_at_a_relaxed_volume_eV": {"barrier": 0.0}}}, {"hop": 3, "cell": 2, "between_sites_of": "Ta", "barrier_eV": {"r²SCAN": 0.35, "PBEsol": 0.32, "RPBE": 0.35}, "end_over_start_eV": {"r²SCAN": -0.22, "PBEsol": -0.22, "RPBE": -0.18}, "substitution_energy_eV": {"r²SCAN": -0.6, "PBEsol": -0.68, "RPBE": -0.61}, "binding_to_the_vacancy_eV": {"r²SCAN": -0.32, "PBEsol": -0.3, "RPBE": -0.2}, "activation_over_the_host's_own_atom_eV": {"r²SCAN": 0.45, "PBEsol": 0.44, "RPBE": 0.35}, "barrier_of_the_host's_own_atom_eV": {"r²SCAN": 0.22, "PBEsol": 0.18, "RPBE": 0.2}, "vacancy's_formation_energy_with_no_guest_eV": {"r²SCAN": 2.41, "PBEsol": 2.34, "RPBE": 2.19}, "log10_of_the_hop's_rate_per_s": {"100 °C": {"r²SCAN": 8.2, "PBEsol": 8.6, "RPBE": 8.2, "spread": 0.4}, "400 °C": {"r²SCAN": 10.5, "PBEsol": 10.7, "RPBE": 10.5, "spread": 0.2}}, "in_r²SCAN": {"with_no_vacancy": {"distance_from_the_site_Å": 0.2, "neighbours": {"Cu": {"count": 6, "shortest_Å": 2.5, "mean_Å": 2.73}, "Ta": {"count": 6, "shortest_Å": 2.69, "mean_Å": 2.85}}, "charge_e": -0.93, "volume_Å³": 18.0, "moment_μB": 0.0}, "at_the_start": {"neighbours": {"Cu": {"count": 5, "shortest_Å": 2.56, "mean_Å": 2.67}, "Ta": {"count": 5, "shortest_Å": 2.75, "mean_Å": 2.85}}, "charge_e": -0.78, "volume_Å³": 19.0, "moment_μB": 0.0, "atoms_near": "Cu 0.74 -1.41 2.01; Cu 0.74 1.05 2.29; Cu 2.23 0.75 -1.19; Cu -1.93 1.71 -0.55; Ta -2.02 -0.59 -1.77; Ta 0.64 2.77 0.13; Ta 0.66 -1.43 -2.40; Cu -1.55 1.68 1.76; Ta -0.43 -2.86 -0.13; Ta 0.12 1.46 -2.50; Cu 2.92 -0.87 0.88; Cu 2.83 1.56 1.08"}, "at_the_top": {"neighbours": {"Cu": {"count": 4, "shortest_Å": 2.52, "mean_Å": 2.59}, "Ta": {"count": 8, "shortest_Å": 2.63, "mean_Å": 3.16}}, "charge_e": -0.67, "volume_Å³": 19.6, "moment_μB": 0.0, "atoms_near": "Cu 1.69 -1.18 1.46; Cu -1.15 2.03 -1.06; Cu -0.69 2.15 1.28; Ta -1.22 -0.33 -2.31; Cu 1.55 1.27 1.78; Ta 0.40 -2.74 -0.57; Ta -2.39 -1.90 -0.21; Ta -0.75 -2.27 2.09; Ta 1.44 2.95 -0.37; Ta 1.47 -1.15 -2.74; Ta -3.37 0.84 -0.03; Cu 3.01 0.91 -1.54; Ta 0.97 1.71 -2.92"}, "moving_most_across_the_top": "the guest", "at_the_end": {"neighbours": {"Cu": {"count": 6, "shortest_Å": 2.53, "mean_Å": 2.84}, "Ta": {"count": 7, "shortest_Å": 2.61, "mean_Å": 2.99}}, "charge_e": -0.77, "volume_Å³": 19.1, "moment_μB": 0.0}, "jump_Å": 2.25, "neighbours_left_behind": 4, "other_atoms_that_moved_over_1_Å": [], "band": [[0.0, 0.0], [0.4, 0.11], [1.0, 0.31], [1.4, 0.21], [1.7, 0.01], [2.1, -0.21], [2.2, -0.26]], "moved_with_spin": false, "rise_in_the_cell's_pressure_from_start_to_top_GPa": -0.05, "estimated_change_at_a_relaxed_volume_eV": {"barrier": 0.0}}}, {"hop": 4, "cell": 3, "between_sites_of": "Cu", "barrier_eV": {"r²SCAN": 0.97, "PBEsol": 0.95, "RPBE": 0.83}, "end_over_start_eV": {"r²SCAN": 0.18, "PBEsol": 0.17, "RPBE": 0.03}, "substitution_energy_eV": {"r²SCAN": -0.46, "PBEsol": -0.51, "RPBE": -0.49}, "binding_to_the_vacancy_eV": {"r²SCAN": -0.06, "PBEsol": -0.05, "RPBE": -0.05}, "activation_over_the_host's_own_atom_eV": {"r²SCAN": -0.11, "PBEsol": -0.09, "RPBE": -0.09}, "barrier_of_the_host's_own_atom_eV": {"r²SCAN": 1.14, "PBEsol": 1.1, "RPBE": 0.97}, "vacancy's_formation_energy_with_no_guest_eV": {"r²SCAN": 0.45, "PBEsol": 0.48, "RPBE": 0.47}, "log10_of_the_hop's_rate_per_s": {"100 °C": {"r²SCAN": -0.2, "PBEsol": 0.1, "RPBE": 1.6, "spread": 1.8}, "400 °C": {"r²SCAN": 5.9, "PBEsol": 6.0, "RPBE": 6.9, "spread": 1.0}}, "in_r²SCAN": {"with_no_vacancy": {"distance_from_the_site_Å": 0.1, "neighbours": {"Cu": {"count": 6, "shortest_Å": 2.47, "mean_Å": 2.66}, "Ta": {"count": 6, "shortest_Å": 2.59, "mean_Å": 2.79}}, "charge_e": -1.02, "volume_Å³": 16.9, "moment_μB": 0.0}, "at_the_start": {"neighbours": {"Cu": {"count": 5, "shortest_Å": 2.46, "mean_Å": 2.62}, "Ta": {"count": 6, "shortest_Å": 2.59, "mean_Å": 2.76}}, "charge_e": -1.1, "volume_Å³": 17.4, "moment_μB": 0.0, "atoms_near": "Cu -0.98 0.46 -2.21; Cu 1.39 2.03 -0.71; Ta 1.60 -1.36 1.52; Ta 1.41 -0.82 -2.02; Cu 1.25 1.48 1.75; Ta -1.24 0.13 2.36; Ta -2.66 -0.12 -0.33; Cu -1.17 -2.18 1.07; Ta -1.13 2.48 0.00; Cu -1.02 -2.20 -1.36; Ta 3.30 0.36 0.07"}, "at_the_top": {"neighbours": {"Cu": {"count": 4, "shortest_Å": 2.43, "mean_Å": 2.64}, "Ta": {"count": 8, "shortest_Å": 2.47, "mean_Å": 3.05}}, "charge_e": -0.9, "volume_Å³": 18.7, "moment_μB": 0.0, "atoms_near": "Cu -1.96 -0.94 -1.08; Ta 1.41 1.08 -1.72; Cu -1.73 -0.96 1.52; Ta 1.28 0.08 2.20; Cu -0.92 2.03 -1.31; Ta 2.74 -0.98 -0.11; Cu -0.59 -0.16 -2.99; Ta 0.24 -2.91 1.14; Ta -1.45 1.46 2.42; Ta -2.98 1.28 -0.02; Ta 0.24 -2.76 -1.97; Ta 2.95 1.79 0.67; Cu 1.01 3.41 -0.24"}, "moving_most_across_the_top": "the guest", "at_the_end": {"neighbours": {"Cu": {"count": 3, "shortest_Å": 2.55, "mean_Å": 2.69}, "Ta": {"count": 8, "shortest_Å": 2.58, "mean_Å": 2.83}}, "charge_e": -1.23, "volume_Å³": 18.7, "moment_μB": 0.0}, "jump_Å": 3.3, "neighbours_left_behind": 7, "other_atoms_that_moved_over_1_Å": [], "band": [[0.0, 0.0], [0.2, 0.14], [0.7, 0.6], [1.5, 0.97], [2.3, 0.68], [3.0, 0.29], [3.2, 0.27], [3.3, 0.25]], "moved_with_spin": false, "rise_in_the_cell's_pressure_from_start_to_top_GPa": 0.21, "estimated_change_at_a_relaxed_volume_eV": {"barrier": 0.01}}}], "run_times": ["r²SCAN relaxations and elastic bands in our DFT code, for a hop into a vacancy, 3 runs (99 atoms): 32 to 36 s each on one H200.", "searches for lower electronic states, and single points in r²SCAN, PBEsol and RPBE, in our DFT code, 6 runs (99 to 100 atoms): 49 to 163 s each on one H200.", "a search for paths on the learned potential PET-MAD-S 1.6, 4 runs (99 atoms): 296 to 500 s each on 4 vCPUs (AMD EPYC, Intel Xeon).", "r²SCAN relaxations and elastic bands in our DFT code, for a hop into a vacancy, 5 runs (99 atoms): 28 to 40 s each on one H100.", "searches for lower electronic states, and single points in r²SCAN, PBEsol and RPBE, in our DFT code, 9 runs (99 to 100 atoms): 56 to 169 s each on one H100.", "r²SCAN relaxations in our DFT code, of a guest on the host's site, 4 runs (100 atoms): 779 to 1,041 s each on 8 vCPUs (Intel Xeon).", "r²SCAN relaxation of an element's crystal in our DFT code, 3 runs (1 atoms): 9 to 11 s each on 8 vCPUs (AMD EPYC).", "PBEsol relaxation of an element's crystal in our DFT code, 3 runs (1 atoms): 7 to 9 s each on 8 vCPUs (AMD EPYC).", "RPBE relaxation of an element's crystal in our DFT code, 3 runs (1 atoms): 8 to 9 s each on 8 vCPUs (AMD EPYC)."]}